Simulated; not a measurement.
{"reaction": "ZrCl3(NH2) → ZrCl2(NH2) + Cl", "what": "Loss of Cl from amidotrichlorozirconium as a radical, in the gas", "ligands": {"NH2": "amido"}, "about": "Each species is calculated as one uncharged molecule in vacuum, in its lowest form found, whatever its form in a real solid, liquid or vapour. Molecules are chosen to fill series, and some have never been made.", "series": ["Loss of Cl from MCl3(NH2) as a radical, in the gas", "Loss of X from Zr(NH2)X3 as a radical, in the gas", "Loss of Cl from ZrCl3Z as a radical, in the gas", "Loss of Cl from ZrClₙ(NH2)₄₋ₙ as a radical, in the gas"], "method": {"program": "The DFT code, in Gaussian basis sets, with all electrons and scalar relativity (X2C).", "structures": "Shapes, conformers and spins were searched with the learned potential OrbMol-v2. The lowest few of each spin were then relaxed in PBE0-D3(BJ), which also gave the harmonic vibrations. That used x2c-TZVPPall on C and H, and the energies' basis on other atoms.", "energies": "Single points on those structures, each with a search for lower electronic states, in x2c-TZVPPall (quadruple zeta from K on) with added diffuse functions, and with no counterpoise correction. Open shells are unrestricted, and so is a singlet where that lowers it. Each species has the spin that is lowest in ωB97M-V, which is the main method. ωB97M(2) is a double hybrid. Its second-order term can fail badly for a partly filled d shell, above all in the first row.", "CCSD(T)": "On restricted Hartree–Fock orbitals, in x2c-TZVPPall, plus MP2's change on going to x2c-QZVPPall with added diffuse functions. Hf to Hg instead have cc-pwCVTZ-PP and cc-pwCVQZ-PP, with core potentials. The valence is correlated, with any shells just under it, and the rest is frozen. It isn't extrapolated to a complete basis.", "thermal_terms": "An ideal gas at 1 bar, of rigid rotors with PBE0-D3(BJ)'s unscaled harmonic vibrations. The entropy of modes under about 100 cm⁻¹ is damped by Grimme's formula. Only one conformer counts, so entropies and free energies of floppy molecules are rough. All the methods share these terms, and the spin–orbit shift.", "charges_and_bond_orders": "Intrinsic charges and spin populations come from the DFT code's own form of intrinsic atomic orbitals, and bond orders are Wiberg–Mayer indices in similar orbitals.", "spin_orbit_coupling": "Its shift is that of self-consistent two-component PBE0, in a triple-zeta basis with spin–orbit core potentials on heavy atoms. A light degenerate radical has its first-order lowering instead, and a free F, Cl or Br atom has its hydride's shift plus that lowering (an atom's from the DFT code's built-in PBE atom)."}, "check_against_measurements": "This reaction counts as unchecked, as the check had too few cases like it. On 30 measured transition metals' bond enthalpies (nearly all to F, Cl or methyl, and none of them to Zr or Hf), ωB97M-V is off by a mean of 18 kJ/mol (4.8%), and passes the marks that were set beforehand.", "check_of_the_search": "Of 139 random reactions that were searched again, with 2.5 times the effort and other random starts, 0 of 263 species and 2 of 32 saddles came out over 4 kJ/mol lower. The largest fall in a barrier was 41 kJ/mol (13%). The reaction enthalpies moved by a mean of 0.1 kJ/mol (0.04%). That leaves out 1 whose repeat hadn't ended.", "products_less_reactants": {"enthalpy_at_298_K_kJ_per_mol": {"ωB97M-V": 480.9, "PBE0-D3(BJ)": 478.2, "r²SCAN-D4": 484.3, "ωB97M(2)": 479.1, "CCSD(T)": 475.4}, "agreement": "The 5 values agree on its sign. They span 9 kJ/mol, or 2% of ωB97M-V's.", "its_parts_kJ_per_mol": {"ωB97M-V electronic energy": 486.5, "spin–orbit shift": -3.7, "PBE0-D3(BJ) zero-point energy": -3.0, "heating to 298 K": 1.1}, "PBE0-D3(BJ)_entropy_at_298_K_J_per_mol_K": 126, "ωB97M-V_Gibbs_energy_at_1_bar_kJ_per_mol": {"298 K": 443, "500 K": 417, "700 K": 391}, "D3(BJ)_dispersion's_part_of_PBE0's_value_kJ_per_mol": 7.7}, "the_broken_bond_in_PBE0-D3(BJ)": {"ligand": "Cl", "distances_Å": {"Zr–Cl": 2.344}, "bond_order": 0.97, "relaxed_force_constant_N_per_m": 229, "ligand's_intrinsic_charge_e": -0.37, "ligand's_Bader_charge_e": -0.64, "electronic_energy_to_part_the_unrelaxed_fragments_kJ_per_mol": 509, "their_relaxation_afterwards_kJ_per_mol": {"the rest": -26, "the ligand": 0}}, "ceilings_on_the_rate": {"method": "A rough ceiling, as no path was searched: the equilibrium constant, times the rate at which the two products would rejoin if every collision of hard spheres 5 Å across did so, and at most kT/h. A barrier to rejoining, a change of spin or the need to line up makes the real rate lower, perhaps by powers of ten. It's the forward rate alone, in the high-pressure limit, so a small molecule at a reactor's pressure can be far slower, and a surface far faster. The rates aren't checked against measurements, and an error of 10 kJ/mol changes one 8-fold at 300 °C. The methods share their entropies, whose error can be tenfold too, and isn't in the spread.", "200 °C": {"log10_of_the_rate_per_s": {"ωB97M-V": -36.6, "PBE0-D3(BJ)": -36.3, "r²SCAN-D4": -37.0, "ωB97M(2)": -36.4, "CCSD(T)": -36.0}, "spread_across_methods_in_powers_of_ten": 1.0, "in_ωB97M-V": {"set_by": "the products' parting", "ΔH_kJ_per_mol": 481, "log10_of_the_prefactor_of_exp(−ΔH/RT)_per_s": 16.5}}, "300 °C": {"log10_of_the_rate_per_s": {"ωB97M-V": -27.4, "PBE0-D3(BJ)": -27.1, "r²SCAN-D4": -27.7, "ωB97M(2)": -27.2, "CCSD(T)": -26.9}, "spread_across_methods_in_powers_of_ten": 0.8, "in_ωB97M-V": {"set_by": "the products' parting", "ΔH_kJ_per_mol": 481, "log10_of_the_prefactor_of_exp(−ΔH/RT)_per_s": 16.4}}, "400 °C": {"log10_of_the_rate_per_s": {"ωB97M-V": -20.9, "PBE0-D3(BJ)": -20.6, "r²SCAN-D4": -21.1, "ωB97M(2)": -20.7, "CCSD(T)": -20.4}, "spread_across_methods_in_powers_of_ten": 0.7, "in_ωB97M-V": {"set_by": "the products' parting", "ΔH_kJ_per_mol": 480, "log10_of_the_prefactor_of_exp(−ΔH/RT)_per_s": 16.4}}}, "species": [{"species": "ZrCl3(NH2)", "name": "amidotrichlorozirconium", "formula": "H2Cl3NZr", "spin": "singlet", "starts_relaxed": {"by the learned potential": 24, "by DFT, until clearly higher": 3}, "in_PBE0-D3(BJ)": {"bonds_to_the_centre": [{"ligand": "Cl", "count": 3, "distances_Å": {"Zr–Cl": 2.336}, "bond_order": 1.02, "relaxed_force_constant_N_per_m": 224, "ligand's_intrinsic_charge_e": -0.36}, {"ligand": "NH2", "count": 1, "distances_Å": {"Zr–N": 1.989}, "bond_order": 1.16, "relaxed_force_constant_N_per_m": 350, "ligand's_intrinsic_charge_e": -0.26}], "angles_degrees": {"Cl–Zr–Cl": [109, 110, 115], "Cl–Zr–N": [107, 109]}, "centre's_charge_e": {"intrinsic": 1.34, "Bader": 2.4}, "dipole_moment_D": 2.8, "highest_filled_level_eV": -8.43, "orbital_gap_eV": 6.22, "zero_point_energy_kJ_per_mol": 72.8, "entropy_at_298_K_J_per_mol_K": 394, "strongest_harmonic_infrared_bands_[cm⁻¹,km/mol]": [[406, 135], [472, 213], [488, 73], [671, 121], [3554, 91]], "atoms_Å": "Zr 0.000 0.000 0.000; Cl 0.424 -2.231 -0.545; Cl -0.817 1.295 -1.764; Cl 1.948 0.984 0.854; N -1.391 -0.005 1.421; H -1.536 -0.750 2.090; H -2.056 0.737 1.597"}}, {"species": "ZrCl2(NH2)", "name": "amidodichlorozirconium", "formula": "H2Cl2NZr", "spin": "doublet", "⟨S²⟩_in_ωB97M-V": 0.752, "starts_relaxed": {"by the learned potential": 24, "by DFT, until clearly higher": 5}, "in_PBE0-D3(BJ)": {"bonds_to_the_centre": [{"ligand": "Cl", "count": 2, "distances_Å": {"Zr–Cl": 2.349}, "bond_order": 0.98, "relaxed_force_constant_N_per_m": 218, "ligand's_intrinsic_charge_e": -0.4}, {"ligand": "NH2", "count": 1, "distances_Å": {"Zr–N": 1.999}, "bond_order": 1.19, "relaxed_force_constant_N_per_m": 333, "ligand's_intrinsic_charge_e": -0.28}], "angles_degrees": {"Cl–Zr–Cl": [127], "Cl–Zr–N": [116]}, "centre's_charge_e": {"intrinsic": 1.08, "Bader": 1.91}, "centre's_intrinsic_spin_population": 1.06, "dipole_moment_D": 2.78, "highest_filled_level_eV": -5.48, "orbital_gap_eV": 3.55, "zero_point_energy_kJ_per_mol": 69.8, "entropy_at_298_K_J_per_mol_K": 355, "strongest_harmonic_infrared_bands_[cm⁻¹,km/mol]": [[390, 53], [475, 88], [520, 116], [656, 119], [3548, 70]], "atoms_Å": "Zr 0.000 0.000 0.000; Cl 0.401 -2.223 -0.643; Cl 1.393 1.859 -0.349; N -1.722 0.350 0.952; H -2.039 1.249 1.292; H -2.425 -0.343 1.177"}}, {"species": "Cl", "name": "chlorine atom", "formula": "Cl", "smiles": "[Cl]", "spin": "doublet", "⟨S²⟩_in_ωB97M-V": 0.752}], "run_times": ["search over shapes, conformers and spins, with the learned potential OrbMol-v2, 2 runs (6 to 7 atoms): 19 to 31 s each on 4 vCPUs (AMD EPYC).", "PBE0-D3(BJ) relaxations and vibrations, in the DFT code, 3 runs (1 to 7 atoms): 5 to 1,075 s each on 4 vCPUs (AMD EPYC, Intel Xeon).", "single points in four functionals, with PBE0's charges and bond orders, in the DFT code, 3 runs (1 to 7 atoms): 7 to 137 s each on 4 vCPUs (AMD EPYC, Intel Xeon).", "PBE0 single points without and with spin–orbit coupling, in the DFT code, 3 runs (2 to 7 atoms): 3 to 39 s each on 4 vCPUs (AMD EPYC).", "CCSD(T) in a triple-zeta basis, and MP2 in a quadruple-zeta one, in the DFT code (7 atoms): 28 s on 16 vCPUs (AMD EPYC).", "CCSD(T) in a triple-zeta basis, and MP2 in a quadruple-zeta one, in the DFT code (6 atoms): 140 s on 8 vCPUs (AMD EPYC).", "CCSD(T) in a triple-zeta basis, and MP2 in a quadruple-zeta one, in the DFT code (1 atoms): 4 s on 4 vCPUs (AMD EPYC).", "PBE0-D3(BJ) single points of the two unrelaxed fragments, in the DFT code (6 atoms): 12 s on 4 vCPUs (AMD EPYC)."]}